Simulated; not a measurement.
{"formula": "Sr2Pd4In3Bi", "space_group": "P-4m2", "property": "Bader charges", "method": {"name": "r²SCAN, with Bader's analysis of the density", "program": "our DFT code", "known_error": "In our tests on over 100 crystals, our DFT code's and VASP's mean charges of an element differed by 0.01 e in the median, and by about 0.3 e at most, in perchlorates, where our DFT code's match a calculation with all the electrons."}, "notes": ["Sites are numbered by element in the order of the structure's list, and are given only where an element's atoms differ by 0.05 e or more.", "A Bader charge is not an oxidation state: in a salt it's usually smaller, and in an alloy it also counts how the atoms share the space.", "Our own script averages the atoms' charges, and gives any maximum of the density on a bond between two like atoms of a non-metal or metalloid to those atoms.", "Electrons between the atoms, as in an electride, count as an atom's unless the density has a maximum there.", "The values leave out spin–orbit coupling."], "structure": {"cell": {"a": 4.766, "c": 10.588}, "sites": [["Sr", "2g", 0, 0.5, 0.2366], ["Pd", "1a", 0, 0, 0], ["Pd", "1b", 0.5, 0.5, 0], ["Pd", "2g", 0, 0.5, 0.6338], ["In", "1c", 0.5, 0.5, 0.5], ["In", "2g", 0, 0.5, 0.8845], ["Bi", "1d", 0, 0, 0.5]], "relaxed_in": "r²SCAN", "starting_structure": "a calculated one from the Alexandria database"}, "values": {"mean_charges_e": {"Sr": 1.44, "Pd": -0.88, "In": 0.25, "Bi": -0.1}, "charges_of_unlike_sites_e": {"Pd1": -0.84, "Pd2": -0.83, "Pd3": -0.93}, "mean_basin_volumes_Å3": {"Sr": 20.3, "Pd": 25.4, "In": 23.0, "Bi": 29.0}}, "ground_state": {"method": "r²SCAN", "program": "our DFT code", "energy_above_hull_meV_per_atom": 100, "magnetic_order": "none"}, "run_times": {"this_property": ["Our DFT code, r²SCAN single point with Bader charges (10 atoms, 384 k-points): 50 s on 4 vCPUs (AMD EPYC)."]}}